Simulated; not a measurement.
{"formula": "CrFeB", "space_group": "Ima2", "property": "altermagnetism and spin splitting", "method": {"name": "r²SCAN", "program": "The DFT code and BoltzTraP2 26.3.1", "known_error": "Its classing of a given order agreed with a second analysis for all 137 antiferromagnets in our tests, and r²SCAN overstated the largest splitting by 40% in the one metal that we set against photoemission (Yang et al., arXiv:2405.12575)."}, "notes": ["The remaining notes are on the crystal's structure and ground state.", "r²SCAN puts the magnetic metals Cr, Fe and Co too low in energy beside many of their compounds, so one that has been made can seem unstable, most of all where that element is among its competing phases.", "r²SCAN can give a metal moments that are too large, or that the real one lacks, and can choose the wrong order."], "caution": "The crystal's structure or ground state is in some doubt; see the notes after the results.", "structure": {"cell": {"a": 4.206, "b": 5.119, "c": 5.108}, "sites": [["Cr", "4b", 0.25, 0.161, 0], ["Fe", "4b", 0.25, 0.6678, 0.1823], ["B", "4a", 0, 0, 0.3486]], "relaxed_in": "r²SCAN", "starting_structure": "a calculated one from the Open Quantum Materials Database"}, "values": {"is_altermagnet": true, "largest_spin_moment_within_a_sphere_μB": 1.7, "wave_type": "d", "mean_splitting_in_the_top_1_eV_of_filled_states_eV": 0.1, "mean_splitting_in_the_bottom_1_eV_of_empty_states_eV": 0.12, "largest_splitting_in_those_filled_states_eV": 0.435, "largest_spin_polarisation_of_a_current_percent": null, "is_clearly_below_other_sorts_of_order": null, "best_other_order_less_best_altermagnet_meV_per_magnetic_atom": 8.2}, "ground_state": {"method": "r²SCAN", "program": "dft", "energy_above_hull_meV_per_atom": 114, "magnetic_order": "antiferromagnetic"}, "notes_on_the_results": {"notes": ["In the calculated order, spins are opposed in all of the Cr–Fe pairs at 2.34 Å and in all at 2.46 Å. The real crystal's pattern can be another.", "It is an altermagnet, of d-wave type. No translation or inversion takes one spin's atoms to the other's, but a twofold rotation does. So the two spins' bands are split, with a sign that changes across two surfaces through Γ. Of the orders that were searched, the best that isn't an altermagnet lies 8.2 meV per Cr or Fe atom higher. That compares the best order of each sort on the structure and k-points of the search's rougher runs, and so leaves out what each gains by relaxing. An order that alternates from cell to cell is no altermagnet. For each of the 4 distinct ways to double the cell, the one that is most like this order was also run, with no atom moved from this order's own relaxed structure. The lowest of those, which alternates across the (011) planes, lies 12 meV per Cr or Fe atom higher. The energy that is given for the best other order counts the lowest of the doubled cells too.", "The splittings leave out spin–orbit coupling, and are between each band and the same band of the other spin at its k-point. A mean splitting is over a mesh of 1,009 k-points that is skewed to keep off the planes where symmetry allows no splitting. The largest splitting found in the top 1 eV of the filled states is 0.44 eV, between −0.60 and −0.16 eV from the Fermi level, at a point near k = (0, 0.2, 0.6). Bands are paired in order of energy, which understates a splitting where they cross. By BoltzTraP2, at 300 K and with one relaxation time for both spins, a current is polarised by 3% at most, which is less than the k-mesh resolves. Here k is in the reciprocal axes of the conventional cell.", "The remaining notes are on the crystal's structure and ground state.", "Learned potentials relaxed some other structures of this formula and put them higher, and DFT didn't calculate them, so one may still be lower."]}, "run_times": {"this_property": ["r²SCAN single point with band energies (6 atoms, 1,536 k-points, bands at 504 k-points, spin-polarised): 25 s on 16 vCPUs (AMD EPYC).", "BoltzTraP2, band interpolation and Boltzmann transport for one spin (6 atoms, 4 bands, 1,062 irreducible k-points): 7 s on 16 vCPUs (Intel Xeon).", "r²SCAN single point, 2 runs (spin-polarised): 30 s (6 atoms, 768 k-points) and 35 s (12 atoms, 384 k-points) on 4 vCPUs (AMD EPYC).", "r²SCAN single point, 3 runs (12 atoms, 384 k-points, spin-polarised): 16 to 25 s each on 16 vCPUs (AMD EPYC), summing to 57 s.", "Together these used 28 vCPU-minutes."]}}